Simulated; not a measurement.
{"material": "amorphous SiO₂/largely crystalline HfO₂ with an oxide layer of 50% Nb and 50% Ta", "family": "dipole layers between amorphous silica and largely crystalline hafnia", "design": {"dopant": "Nb", "codopant": "Ta", "share": 50}, "added_cations_1e14_per_cm2": {"Nb": 3.63, "Ta": 3.63}, "method": "Learned potentials made this structure. NEP89 quenched the two films, and PET-MAD relaxed them, and then, with every mass set to 25 u, melted the middle of the stack at 5000 K, held it at 3200 K for 4.5 ps, cooled it to 1400 K in 9 ps and then to 100 K, and relaxed it. r²SCAN at 500 eV (PAW, Γ point, dipole correction) then relaxed it for up to 12 steps, towards 0.12 eV/Å. Atoms tagged 0 stayed where the potentials put them, and those tagged 2 moved as one body. The undoped stacks' and crystalline oxides' values were calculated beforehand in the DFT code, with the same PAW files. A threshold shift is the vacuum step of a blank, which is the same stack with a layer of HfO₂, less this stack's.", "check_against_measurements": "This method missed its check: for six elements, differences between mean shifts were 0.32 V off, where 0.25 was allowed and predicting no change gives 0.44. That supports a large change's direction, and not its size. The other quantities are unchecked. No measured shift was compared for Nb.", "limits": "There is no silicon channel, gate metal or fixed charge, and the layer was put at the interface by hand. The potentials have no explicit long-range electrostatics. PET-MAD's energies favour large dipoles more than r²SCAN's do, so it probably exaggerates differences between layers. The slab's free faces can set its gap. The melt's height is fixed by an assumed volume for each oxide, which the added thickness mostly repeats.", "note": "This is one small glass. Its step scatters from glass to glass by 0.6 to 1.2 V, depending on the layer, so only the mean of many is a prediction. A state's shares are as the DFT code divides it among the atoms, and another division would give other shares.", "zero_of_the_shifts": "The blank only adds HfO₂ to HfO₂, which should shift nothing, yet its vacuum step lies 0.26 ± 0.05 V from that of the stack with no layer, for an unknown cause. So the zero of these shifts is unsure by about that much, and those from the blank were mostly more negative than the measured ones. This layer's mean shift is negative from the blank and positive from the stack with no layer, so the calculation doesn't show which way it moves a threshold.", "threshold_shift_of_all_cells_V": {"mean": -0.201, "standard_error": 0.067, "cells": 128, "mean_from_the_stack_with_no_layer": 0.063}, "r2SCAN": {"vacuum_step_hafnia_less_silica_eV": -1.125, "slab_gap_eV": 3.512, "highest_filled_state_shares": {"O": 0.95, "Si": 0.0, "Hf": 0.05, "Ta": 0.0, "Nb": 0.0}, "lowest_empty_state_shares": {"O": 0.33, "Si": 0.01, "Hf": 0.02, "Ta": 0.14, "Nb": 0.51}, "threshold_shift_V": -0.376, "largest_force_left_eV_per_angstrom": 0.109, "dopants": {"Nb": {"effective_coordination_number": 5.0, "oxygen_bond_angstrom": 1.929, "share_of_its_oxygens_on_Si": 0.57, "share_of_its_oxygens_on_Hf": 0.24}, "Ta": {"effective_coordination_number": 4.47, "oxygen_bond_angstrom": 1.909, "share_of_its_oxygens_on_Si": 0.39, "share_of_its_oxygens_on_Hf": 0.28}}, "Si_O_Si_bridges": 37, "oxygens_on_one_Si": 22, "O_O_bonds": 0}, "structure_from_the_learned_potentials": {"cell_angstrom": [10.5, 10.5, 30.0], "elements": "O Si O O O O Si O O O Si O O O Si O O Si O Si O Si O O O Si O Si Si O Si Si O O O O Si O O O O O Si O O O O O Si Si Si Si O O O O O O O O Si O O Si Si Si O O Si O Si O O Hf O Hf Hf Hf Hf O Hf O Hf Hf O O Hf O Hf O Hf O Hf O O Hf O O O Hf O Hf O O O O O O O O O O Hf O O O O O O O O O O O Hf Hf Hf O Hf O O Hf O O O O Hf O Hf O Hf O O O O O O O O Ta O O O O O O Nb Nb Nb Nb O O O Ta O O O Ta Ta O O O", "tags": "0101000010011010010001010111010000100011110111101101010110111110100100111122112212211212121122221111122122211221212221111222122111121211122221211111111111111111111111111111", "positions_angstrom": [[2.121, 7.28, 5.324], [6.219, 7.114, 9.338], [10.264, 1.556, 8.059], [4.847, 3.247, 13.396], [2.691, 8.242, 7.813], [8.355, 8.876, 6.878], [4.831, 10.38, 6.208], [0.05, 10.174, 6.098], [7.809, 6.881, 9.803], [6.27, 8.581, 8.446], [0.687, 0.964, 6.835], [4.601, 8.152, 12.999], [9.464, 3.609, 9.254], [10.127, 7.461, 5.695], [3.852, 6.676, 12.895], [0.096, 8.623, 8.111], [5.405, 4.219, 6.474], [8.536, 7.558, 11.138], [1.073, 3.748, 7.664], [0.381, 2.865, 8.818], [3.674, 9.359, 5.629], [8.598, 3.322, 10.59], [3.021, 3.514, 5.801], [10.225, 0.308, 12.501], [0.8, 4.905, 5.34], [3.38, 5.652, 15.694], [9.639, 3.639, 11.823], [4.44, 1.754, 13.84], [0.868, 6.426, 5.908], [10.044, 7.061, 11.53], [1.425, 3.586, 6.088], [3.498, 0.993, 8.43], [4.831, 1.484, 5.734], [4.603, 10.494, 7.8], [5.797, 10.374, 11.119], [6.742, 6.724, 6.717], [9.913, 8.779, 6.648], [4.023, 2.496, 8.032], [3.48, 0.782, 10.012], [1.349, 3.114, 13.045], [8.22, 1.752, 10.868], [1.256, 5.05, 11.239], [6.857, 8.356, 6.96], [4.628, 5.574, 11.921], [4.38, 5.182, 16.898], [1.142, 2.686, 10.268], [5.24, 2.532, 10.949], [1.055, 6.288, 7.526], [1.835, 3.102, 14.575], [5.998, 8.682, 17.486], [1.317, 7.613, 8.416], [1.132, 6.645, 11.348], [0.813, 2.128, 5.685], [9.471, 6.997, 18.78], [2.126, 0.716, 7.578], [4.208, 2.461, 16.996], [2.43, 7.085, 18.816], [6.137, 9.443, 5.964], [7.246, 4.208, 10.646], [1.563, 7.35, 9.971], [4.644, 1.019, 11.108], [7.241, 9.827, 13.354], [4.177, 6.102, 14.36], [5.452, 5.758, 7.087], [7.902, 3.217, 14.404], [3.242, 7.932, 6.296], [4.287, 6.706, 6.48], [5.441, 7.679, 10.616], [4.372, 2.923, 6.489], [5.309, 5.519, 8.694], [0.74, 3.575, 11.61], [8.382, 9.204, 11.056], [1.963, 1.774, 18.528], [7.641, 5.867, 19.341], [2.468, 3.418, 22.655], [4.218, 4.832, 23.141], [4.15, 5.848, 19.361], [9.434, 3.143, 20.547], [4.218, 10.079, 23.154], [5.972, 5.944, 22.861], [5.887, 8.545, 20.59], [9.467, 3.414, 22.659], [0.718, 4.83, 23.141], [2.488, 8.472, 20.592], [9.474, 1.695, 19.01], [2.468, 0.692, 22.858], [9.434, 8.392, 20.52], [4.217, 8.706, 24.626], [0.584, 0.521, 19.407], [7.714, 3.457, 24.614], [5.863, 3.632, 17.235], [4.194, 2.078, 20.499], [9.469, 2.164, 24.243], [2.467, 8.666, 22.671], [4.214, 3.46, 24.612], [0.719, 10.078, 23.154], [7.698, 9.856, 20.9], [7.711, 4.582, 20.948], [0.611, 9.82, 21.027], [0.726, 5.71, 19.305], [8.146, 1.646, 13.934], [7.72, 4.83, 23.144], [0.718, 6.264, 24.672], [6.174, 9.69, 18.79], [4.218, 1.021, 24.671], [5.965, 3.42, 22.657], [5.966, 8.667, 22.671], [0.763, 2.002, 20.784], [7.669, 2.017, 20.774], [0.719, 1.02, 24.673], [0.721, 3.458, 24.612], [6.366, 2.237, 18.658], [2.468, 7.411, 24.25], [4.217, 9.701, 21.033], [7.724, 6.264, 24.674], [9.468, 0.687, 22.863], [5.97, 0.692, 22.86], [0.641, 4.548, 20.995], [0.611, 5.182, 17.269], [4.446, 8.208, 17.511], [0.7, 7.295, 20.68], [9.469, 5.942, 22.856], [9.466, 8.664, 22.67], [4.218, 6.265, 24.67], [5.89, 3.096, 20.551], [7.717, 10.078, 23.156], [5.968, 2.168, 24.242], [7.773, 7.318, 20.786], [2.534, 3.103, 20.561], [2.852, 10.268, 16.495], [4.083, 7.236, 20.806], [2.469, 2.168, 24.24], [5.901, 7.011, 19.19], [2.467, 5.944, 22.856], [2.49, 4.551, 19.16], [6.041, 9.391, 16.018], [7.669, 0.717, 19.127], [7.718, 1.019, 24.676], [9.47, 7.41, 24.25], [0.718, 8.705, 24.626], [5.97, 7.413, 24.252], [0.654, 8.622, 16.921], [7.713, 8.704, 24.628], [5.802, 4.582, 19.101], [7.436, 7.303, 12.332], [7.419, 7.883, 17.441], [9.414, 9.636, 18.782], [9.345, 6.718, 15.944], [9.455, 4.492, 19.016], [8.544, 0.369, 12.15], [2.107, 9.605, 18.94], [2.299, 6.986, 12.462], [5.53, 1.018, 14.706], [2.533, 6.974, 16.098], [1.101, 2.415, 15.867], [2.364, 4.524, 15.08], [5.812, 4.076, 11.95], [6.124, 8.72, 12.117], [2.535, 8.461, 17.284], [9.411, 5.008, 16.648], [7.607, 5.008, 17.364], [3.948, 0.909, 12.561], [7.277, 4.102, 13.192], [7.195, 0.202, 15.335], [3.054, 1.971, 14.674], [7.653, 0.845, 16.974], [6.807, 3.2, 15.58], [9.274, 8.355, 16.985], [2.632, 1.584, 16.796], [4.213, 4.592, 21.035], [8.79, 9.486, 15.613], [9.239, 3.922, 15.078]]}, "structure_after_r2SCAN": {"cell_angstrom": [10.5, 10.5, 30.0], "elements": "O Si O O O O Si O O O Si O O O Si O O Si O Si O Si O O O Si O Si Si O Si Si O O O O Si O O O O O Si O O O O O Si Si Si Si O O O O O O O O Si O O Si Si Si O O Si O Si O O Hf O Hf Hf Hf Hf O Hf O Hf Hf O O Hf O Hf O Hf O Hf O O Hf O O O Hf O Hf O O O O O O O O O O Hf O O O O O O O O O O O Hf Hf Hf O Hf O O Hf O O O O Hf O Hf O Hf O O O O O O O O Ta O O O O O O Nb Nb Nb Nb O O O Ta O O O Ta Ta O O O", "tags": "0101000010011010010001010111010000100011110111101101010110111110100100111122112212211212121122221111122122211221212221111222122111121211122221211111111111111111111111111111", "positions_angstrom": [[2.121, 7.28, 5.324], [6.163, 7.098, 9.332], [10.264, 1.556, 8.059], [4.51, 3.023, 13.394], [2.691, 8.242, 7.813], [8.355, 8.876, 6.878], [4.831, 10.38, 6.208], [0.05, 10.174, 6.098], [7.738, 6.861, 9.818], [6.27, 8.581, 8.446], [0.687, 0.964, 6.835], [4.44, 7.856, 13.146], [9.381, 3.469, 9.324], [10.127, 7.461, 5.695], [3.587, 6.452, 13.029], [0.096, 8.623, 8.111], [5.405, 4.219, 6.474], [8.398, 7.493, 11.204], [1.073, 3.748, 7.664], [0.381, 2.865, 8.818], [3.674, 9.359, 5.629], [8.482, 3.199, 10.671], [3.021, 3.514, 5.801], [9.82, 0.195, 12.946], [0.8, 4.905, 5.34], [2.71, 5.46, 15.785], [9.543, 3.615, 11.843], [3.97, 1.569, 13.839], [0.868, 6.426, 5.908], [9.928, 7.049, 11.534], [1.425, 3.586, 6.088], [3.498, 0.993, 8.43], [4.831, 1.484, 5.734], [4.603, 10.494, 7.8], [5.555, 10.208, 11.352], [6.742, 6.724, 6.717], [9.913, 8.779, 6.648], [4.023, 2.496, 8.032], [3.374, 0.662, 9.974], [1.237, 3.031, 12.943], [8.104, 1.648, 11.085], [1.114, 5.028, 11.134], [6.857, 8.356, 6.96], [4.417, 5.398, 12.067], [3.59, 4.935, 17.05], [1.127, 2.662, 10.254], [5.11, 2.319, 11.017], [1.055, 6.288, 7.526], [1.396, 2.909, 14.527], [5.139, 8.435, 17.629], [1.317, 7.613, 8.416], [0.999, 6.616, 11.325], [0.813, 2.128, 5.685], [8.544, 6.656, 19.0], [2.126, 0.716, 7.578], [3.36, 2.132, 17.194], [1.556, 6.807, 18.968], [6.137, 9.443, 5.964], [7.099, 4.052, 10.784], [1.494, 7.351, 9.982], [4.418, 0.849, 11.188], [6.924, 9.547, 13.531], [3.644, 5.857, 14.516], [5.452, 5.758, 7.087], [7.224, 2.916, 14.685], [3.242, 7.932, 6.296], [4.287, 6.706, 6.48], [5.325, 7.581, 10.606], [4.372, 2.923, 6.489], [5.309, 5.519, 8.694], [0.628, 3.559, 11.553], [8.161, 9.128, 11.238], [0.888, 1.414, 18.35], [6.67, 5.614, 19.507], [1.527, 3.16, 22.822], [3.277, 4.574, 23.308], [3.232, 5.575, 19.539], [8.538, 2.858, 20.704], [3.277, 9.821, 23.321], [5.031, 5.686, 23.028], [4.96, 8.287, 20.764], [8.526, 3.156, 22.826], [-0.223, 4.571, 23.308], [1.577, 8.224, 20.745], [8.55, 1.394, 19.21], [1.527, 0.434, 23.025], [8.517, 8.119, 20.711], [3.276, 8.447, 24.793], [-0.314, 0.225, 19.494], [6.773, 3.199, 24.78], [5.003, 3.34, 17.386], [3.265, 1.809, 20.619], [8.528, 1.905, 24.41], [1.526, 8.408, 22.838], [3.273, 3.202, 24.779], [-0.222, 9.82, 23.321], [6.769, 9.596, 21.08], [6.818, 4.313, 21.081], [-0.305, 9.572, 21.173], [-0.14, 5.449, 19.495], [7.521, 1.377, 14.176], [6.779, 4.572, 23.311], [-0.224, 6.006, 24.839], [5.307, 9.417, 18.943], [3.278, 0.763, 24.838], [5.024, 3.162, 22.824], [5.024, 8.409, 22.838], [-0.082, 1.736, 20.839], [6.753, 1.747, 20.961], [-0.222, 0.762, 24.84], [-0.22, 3.2, 24.778], [5.496, 1.96, 18.826], [1.527, 7.153, 24.417], [3.296, 9.444, 21.194], [6.782, 6.006, 24.841], [8.527, 0.429, 23.03], [5.029, 0.434, 23.027], [-0.293, 4.283, 21.18], [-0.187, 4.987, 17.461], [3.598, 7.962, 17.695], [-0.203, 7.041, 20.841], [8.528, 5.684, 23.023], [8.525, 8.405, 22.836], [3.277, 6.007, 24.837], [4.973, 2.815, 20.712], [6.776, 9.819, 23.323], [5.027, 1.91, 24.408], [6.844, 7.066, 20.962], [1.64, 2.865, 20.778], [1.952, 9.911, 16.507], [3.146, 6.967, 20.988], [1.528, 1.91, 24.407], [4.965, 6.718, 19.42], [1.526, 5.686, 23.023], [1.584, 4.257, 19.343], [5.273, 9.13, 16.167], [6.765, 0.444, 19.31], [6.777, 0.76, 24.843], [8.529, 7.152, 24.417], [-0.223, 8.447, 24.793], [5.029, 7.155, 24.419], [-0.213, 8.151, 17.21], [6.772, 8.446, 24.794], [4.856, 4.282, 19.264], [7.287, 7.104, 12.351], [6.506, 7.542, 17.675], [8.517, 9.317, 18.953], [8.402, 6.332, 16.188], [8.657, 4.136, 19.116], [8.195, 0.254, 12.411], [1.26, 9.35, 19.074], [2.099, 6.889, 12.508], [4.957, 0.672, 14.679], [1.829, 6.771, 16.139], [0.476, 2.11, 15.612], [1.716, 4.331, 15.178], [5.593, 3.87, 12.035], [5.916, 8.474, 12.225], [1.679, 8.187, 17.404], [8.593, 4.645, 16.979], [6.728, 4.675, 17.607], [3.491, 0.802, 12.506], [6.94, 3.846, 13.378], [6.525, -0.125, 15.495], [2.636, 1.83, 14.725], [6.862, 0.604, 17.123], [5.982, 2.949, 15.706], [8.395, 7.937, 17.228], [1.808, 1.264, 16.763], [3.298, 4.321, 21.217], [8.034, 9.135, 15.884], [8.528, 3.492, 15.488]]}, "run_times": ["melt and quench of 2 cells with the learned potential PET-MAD, 64 runs (172 atoms): 2,566 to 5,999 s each on 4 vCPUs (AMD EPYC, Intel Xeon).", "r²SCAN relaxation, 128 runs (172 atoms): 135 to 1,030 s each on 16 vCPUs (AMD EPYC, Intel Xeon).", "HSE06 single point, 4 runs (172 atoms): 442 to 1,088 s each on 16 vCPUs (AMD EPYC, Intel Xeon)."]}